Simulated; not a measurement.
{"formula": "Nb3BrCl7", "space_group": "Cm", "property": "refractive index and optical absorption", "method": {"name": "r²SCAN+rVV10 by independent particles, moved to HSE06's gap, without excitons, local fields, phonons or spin–orbit coupling", "program": "dft", "known_error": "We have no test on magnets, and in our tests on 54 other crystals with direct gaps over 1.2 eV, it missed the refractive index measured below the gap by 3% on average."}, "notes": ["In a magnet one shift for all transitions is crude, and those within an ion's own shell, which colour many such crystals, are missing. Local fields would lower the index and the absorption most for light polarised perpendicular to its layers. In our tests on four layered semiconductors, that index less the one within the layers was 0.2 to 0.6 too high, so a large birefringence may be half the real one, and a small one many times too small or of the wrong sign.", "The onsets share the error of HSE06's gap. We have no test on such magnets, and in our tests on 44 magnetic insulators of 3d metals HSE06 missed the measured gap by 0.7 eV on average.", "Coordinates of k are in the reciprocal axes of the conventional cell.", "The remaining notes are on the crystal's structure and ground state.", "r²SCAN+rVV10 can choose the wrong magnetic order, or give one to a crystal that really has none."], "caution": "Some of these results are doubtful; see the notes after them.", "values": {"refractive_index_at_long_wavelengths": 2.61, "electronic_permittivity": 6.82, "refractive_index_at_589_nm": 2.21, "refractive_index_at_589_nm_by_polarisation": {"along b": 2.17, "at 16° from c": 2.17, "at 26° from a": 2.29}, "birefringence_at_long_wavelengths": 0.658, "birefringence_at_589_nm": 0.123, "abbe_number": null, "onset_of_direct_absorption_at_1_per_μm_eV": 1.28, "onset_above_band_gap_eV": 0.29, "onset_of_direct_absorption_at_10_per_μm_eV": 1.38, "direct_absorption_at_589_nm_per_μm": 5.0, "efficiency_of_an_ideal_solar_cell_0.5_μm_thick_by_direct_absorption_percent": 21.3}, "structure": {"cell": {"a": 11.736, "b": 6.776, "c": 8.5, "beta": 131.79}, "sites": [["Nb", "2a", 0, 0, 0], ["Nb", "4b", 0.2089, 0.2073, 0.0024], ["Br", "2a", -0.0115, 0, 0.6874], ["Cl", "2a", 0.4291, 0, 0.2628], ["Cl", "2a", 0.5364, 0, 0.7922], ["Cl", "2a", 0.9095, 0, 0.2148], ["Cl", "4b", 0.1796, 0.2468, 0.2588], ["Cl", "4b", 0.2872, 0.2478, 0.7893]], "relaxed_in": "r²SCAN+rVV10", "starting_structure": "a calculated one from the Alexandria database"}, "ground_state": {"method": "r²SCAN+rVV10", "program": "dft", "energy_above_hull_meV_per_atom": 6, "magnetic_order": "ferromagnetic", "kind_of_order_is_decided_in_this_method": false}, "notes_on_the_results": {"notes": ["Every transition is moved up by 0.47 eV, which makes the least direct gap 1.28 eV, as in HSE06. The band gap in HSE06 is 0.99 eV, and without a phonon or the flip of a spin nothing is absorbed between the two.", "The transition across r²SCAN+rVV10's least direct gap, at the zone-boundary point k = (0, 0, 0.5), is weak: its Kane energy 2|p|²/m is 0.40 eV, as a mean over polarisations. That is summed over the 2 transitions within about 0.03 eV of the lowest. The first transition at that point whose mean Kane energy is 1 eV or more lies 2.73 eV higher.", "Some polarisation reaches 1 per μm at 1.28 eV, and at 1.42 eV all of them do, a spread of 0.15 eV. The first polarisation lies along b and the last perpendicular to the ab plane, 90° apart.", "Up to 8 eV, the mean ε₂, smoothed by 0.1 eV, has 6 peaks, of which the lowest in energy and the most prominent are 7.0 at 1.5 eV, 7.0 at 3.5 eV, 7.9 at 4.3 eV and 7.8 at 7.6 eV.", "Light of 589 nm lies above the direct gap, so the index there is the real part of a complex one, which we haven't tested and which can change fast with the wavelength. The mean index rises by 0.1487 from 656 to 486 nm, for an Abbe number of 8.1, which doesn't count, since the crystal absorbs at or near those wavelengths.", "Sunlight (AM1.5G) offers 48.8 mA/cm² above the band gap of 0.99 eV, of which a film 500 nm thick on a mirror, with no reflection at its front, absorbs 33.5 by direct transitions. With only the radiative loss of a perfect absorber with that gap, a film's efficiency would be 21.3%.", "The remaining notes are on the crystal's structure and ground state.", "The magnetic order is undecided, since the lowest states are too close to rank with confidence.", "The gap depends on the order: in r²SCAN+rVV10 and on the same k-points, another state, with opposed spins and no net moment, has a gap that is 0.12 eV wider.", "In r²SCAN+rVV10, a gap as narrow as this crystal's is often half the real one, or less."]}, "run_times": {"this_property": ["HSE06 single point with band energies (11 atoms, 3×3×3 k-mesh, bands at 6 k-points, spin-polarised): 62 s on 16 vCPUs (AMD EPYC).", "PBEsol+U single point, 2 runs (11 atoms, 16 k-points, spin-polarised): 6 to 21 s each on 4 vCPUs (Intel Xeon).", "PBEsol+U search for the lowest filling of the orbitals (11 atoms, 16 k-points, spin-polarised, light settings): 2.3 min on 4 vCPUs (AMD EPYC 9R45).", "HSE06 single point with band energies (11 atoms, 3×3×3 k-mesh, bands at 6 k-points, spin-polarised): 4.0 min on 16 vCPUs (AMD EPYC).", "r²SCAN+rVV10 single point with independent-particle optics (11 atoms, 192 k-points, 48-point k-mesh for the optics, 111 bands, k·p interpolation between the k-points, spin-polarised): 48 s on 16 vCPUs (AMD EPYC).", "r²SCAN+rVV10 single point with independent-particle optics (11 atoms, 192 k-points, 1 k-point for the optics, 32 empty bands, spin-polarised): 62 s on 16 vCPUs (AMD EPYC).", "Together these used 2.0 vCPU-hours."]}}